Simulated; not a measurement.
{"reaction": "ZnH2 + H2S → ZnH(SH) + H2", "what": "Exchange of H in zinc dihydride with H2S, in the gas", "ligands": {"SH": "sulfanyl"}, "about": "Each species is calculated as one uncharged molecule in vacuum, in its lowest form found, whatever its form in a real solid, liquid or vapour. Molecules are chosen to fill series, and some have never been made.", "series": ["Exchange of X in ZnX2 with H2S, in the gas", "Exchange of H in ZnH2 with a co-reactant, in the gas"], "method": {"program": "The DFT code, in Gaussian basis sets, with all electrons and scalar relativity (X2C).", "structures": "Shapes, conformers and spins were searched with the learned potential OrbMol-v2. The lowest few of each spin were then relaxed in PBE0-D3(BJ), which also gave the harmonic vibrations. That used x2c-TZVPPall on C and H, and the energies' basis on other atoms.", "energies": "Single points on those structures, each with a search for lower electronic states, in x2c-TZVPPall (quadruple zeta from K on) with added diffuse functions, and with no counterpoise correction. Open shells are unrestricted, and so is a singlet where that lowers it. Each species has the spin that is lowest in ωB97M-V, which is the main method. ωB97M(2) is a double hybrid.", "CCSD(T)": "On restricted Hartree–Fock orbitals, in x2c-TZVPPall, plus MP2's change on going to x2c-QZVPPall with added diffuse functions. Hf to Hg instead have cc-pwCVTZ-PP and cc-pwCVQZ-PP, with core potentials. The valence is correlated, with any shells just under it, and the rest is frozen. It isn't extrapolated to a complete basis.", "thermal_terms": "An ideal gas at 1 bar, of rigid rotors with PBE0-D3(BJ)'s unscaled harmonic vibrations. The entropy of modes under about 100 cm⁻¹ is damped by Grimme's formula. Only one conformer counts, so entropies and free energies of floppy molecules are rough. All the methods share these terms, and the spin–orbit shift.", "charges_and_bond_orders": "Intrinsic charges and spin populations come from the DFT code's own form of intrinsic atomic orbitals, and bond orders are Wiberg–Mayer indices in similar orbitals.", "spin_orbit_coupling": "Only degenerate radicals' first-order lowering is counted, from their PBE0 orbitals, or for a free atom from the DFT code's built-in PBE atom."}, "check_against_measurements": "This reaction counts as unchecked, as the check had too few cases like it. On 30 measured exchange enthalpies (nearly all the mean, per ligand, of replacing all of a centre's halides, methyls or hydrides with HF or water), ωB97M-V is off by a mean of 5 kJ/mol (11%), and passes the marks that were set beforehand.", "check_of_the_search": "Of 139 random reactions that were searched again, with 2.5 times the effort and other random starts, 0 of 263 species and 2 of 32 saddles came out over 4 kJ/mol lower. The largest fall in a barrier was 41 kJ/mol (13%). The reaction enthalpies moved by a mean of 0.1 kJ/mol (0.04%). That leaves out 1 whose repeat hadn't ended.", "products_less_reactants": {"enthalpy_at_298_K_kJ_per_mol": {"ωB97M-V": -80.0, "PBE0-D3(BJ)": -83.9, "r²SCAN-D4": -88.5, "ωB97M(2)": -82.5, "CCSD(T)": -85.2}, "agreement": "The 5 values agree on its sign. They span 8 kJ/mol, or 11% of ωB97M-V's.", "its_parts_kJ_per_mol": {"ωB97M-V electronic energy": -76.7, "spin–orbit shift": 0.0, "PBE0-D3(BJ) zero-point energy": -5.1, "heating to 298 K": 1.9}, "PBE0-D3(BJ)_entropy_at_298_K_J_per_mol_K": -7, "ωB97M-V_Gibbs_energy_at_1_bar_kJ_per_mol": {"298 K": -78, "500 K": -77, "700 K": -77}, "D3(BJ)_dispersion's_part_of_PBE0's_value_kJ_per_mol": -2.2}, "barrier": {"path": "One step, in the reactant's spin, in which one molecule of the co-reactant binds to the centre, and passes a hydrogen to the leaving ligand's donor atom. No other mechanism was searched, and one may be faster. Any complex of the two reactants isn't calculated here. Where a Lewis acid meets a base such as NH3 or H2O, the barrier from their complex can be higher by 100 kJ/mol or more.", "search": "It's the lowest found in 16 tries with the learned potential OrbMol-v2, refined in PBE0-D3(BJ). It was followed downhill to both sides in PBE0-D3(BJ) too.", "check_against_measurements": "This kind of step is unchecked, as the check had no such case. A check on 9 measured activation energies (of β-hydride elimination from alkyls of B, Al and Ga, and of the decay of SiH4, Si2H6 and GeH4) missed its marks, as only 5 gave a saddle in PBE0. With ωB97M-V added for such saddles, 9 of the same cases give one, and ωB97M-V is off by a mean of 10 kJ/mol (6.3%), and most on Si2H6, whose saddle lies under its products. Its changes between like molecules are 83% off, and too few are clear for a verdict.", "from_the_separate_reactants_to_the_saddle_without_tunnelling": {"enthalpy_at_298_K_kJ_per_mol": {"ωB97M-V": 68.0, "PBE0-D3(BJ)": 45.1, "r²SCAN-D4": 37.9, "ωB97M(2)": 68.6, "CCSD(T)": 61.0}, "agreement": "The 5 values agree on its sign. They span 31 kJ/mol, or 45% of ωB97M-V's.", "its_parts_kJ_per_mol": {"ωB97M-V electronic energy": 73.3, "spin–orbit shift": 0.0, "PBE0-D3(BJ) zero-point energy": -0.3, "heating to 298 K": -5.0}, "PBE0-D3(BJ)_entropy_at_298_K_J_per_mol_K": -113, "ωB97M-V_Gibbs_energy_at_1_bar_kJ_per_mol": {"298 K": 102, "500 K": 125, "700 K": 147}, "D3(BJ)_dispersion's_part_of_PBE0's_value_kJ_per_mol": -5.5}, "saddle_in_PBE0-D3(BJ)": {"imaginary_wavenumber_cm⁻¹": 1099, "breaking": [{"bond": "S–H", "length_Å": 1.651, "order": 0.48}, {"bond": "Zn–H", "length_Å": 1.696, "order": 0.16}], "forming": [{"bond": "H–H", "length_Å": 1.104, "order": 0.42}, {"bond": "Zn–S", "length_Å": 2.481, "order": 0.2}], "moving_hydrogen's_intrinsic_charge_e": 0.07, "centre's_intrinsic_charge_e": 1.17, "atoms_Å": "Zn 0.000 0.000 0.000; H 1.512 -0.632 0.439; H -1.419 -0.327 -0.427; S 1.314 2.065 0.405; H 1.684 0.458 0.487; H 0.958 2.050 1.700"}}, "rates": {"method": "Transition-state theory for this one path, with no tunnelling or recrossing, for a free precursor molecule in 100 Pa of the co-reactant. It's capped where the step or its reverse would outrun the collisions of hard spheres 5 Å across. Where the two bind by over about 90 kJ/mol, most of the precursor can be held as their complex, and reacts more slowly than this. It's the forward rate alone, in the high-pressure limit, so a small molecule at a reactor's pressure can be far slower, and a surface far faster. The rates aren't checked against measurements, and an error of 10 kJ/mol changes one 8-fold at 300 °C. The methods share their entropies, whose error can be tenfold too, and isn't in the spread.", "200 °C": {"log10_of_the_rate_per_s": {"ωB97M-V": -3.4, "PBE0-D3(BJ)": -0.9, "r²SCAN-D4": -0.1, "ωB97M(2)": -3.5, "CCSD(T)": -2.7}, "spread_across_methods_in_powers_of_ten": 3.4, "in_ωB97M-V": {"set_by": "the saddle", "ΔH_kJ_per_mol": 68, "log10_of_the_prefactor_of_exp(−ΔH/RT)_per_s": 4.1}}, "300 °C": {"log10_of_the_rate_per_s": {"ωB97M-V": -2.0, "PBE0-D3(BJ)": 0.0, "r²SCAN-D4": 0.7, "ωB97M(2)": -2.1, "CCSD(T)": -1.4}, "spread_across_methods_in_powers_of_ten": 2.8, "in_ωB97M-V": {"set_by": "the saddle", "ΔH_kJ_per_mol": 68, "log10_of_the_prefactor_of_exp(−ΔH/RT)_per_s": 4.2}}, "400 °C": {"log10_of_the_rate_per_s": {"ωB97M-V": -1.1, "PBE0-D3(BJ)": 0.7, "r²SCAN-D4": 1.3, "ωB97M(2)": -1.1, "CCSD(T)": -0.5}, "spread_across_methods_in_powers_of_ten": 2.4, "in_ωB97M-V": {"set_by": "the saddle", "ΔH_kJ_per_mol": 69, "log10_of_the_prefactor_of_exp(−ΔH/RT)_per_s": 4.3}}}, "species": [{"species": "ZnH2", "name": "zinc dihydride", "formula": "H2Zn", "spin": "singlet", "starts_relaxed": {"by the learned potential": 8, "by DFT, until clearly higher": 3}, "in_PBE0-D3(BJ)": {"bonds_to_the_centre": [{"ligand": "H", "count": 2, "distances_Å": {"Zn–H": 1.527}, "bond_order": 0.51, "relaxed_force_constant_N_per_m": 222, "ligand's_intrinsic_charge_e": -0.51}], "angles_degrees": {"H–Zn–H": [180]}, "centre's_charge_e": {"intrinsic": 1.02, "Bader": 0.73}, "dipole_moment_D": 0.0, "highest_filled_level_eV": -8.05, "orbital_gap_eV": 7.32, "zero_point_energy_kJ_per_mol": 31.2, "entropy_at_298_K_J_per_mol_K": 201, "strongest_harmonic_infrared_bands_[cm⁻¹,km/mol]": [[662, 300], [1944, 315]], "atoms_Å": "Zn 0.000 0.000 0.000; H 1.428 -0.131 0.524; H -1.428 0.131 -0.524"}}, {"species": "H2S", "name": "hydrogen sulfide", "formula": "H2S", "smiles": "S", "spin": "singlet"}, {"species": "ZnH(SH)", "name": "hydrido(sulfanyl)zinc", "formula": "H2SZn", "spin": "singlet", "starts_relaxed": {"by the learned potential": 24, "by DFT, until clearly higher": 3}, "in_PBE0-D3(BJ)": {"bonds_to_the_centre": [{"ligand": "H", "count": 1, "distances_Å": {"Zn–H": 1.514}, "bond_order": 0.61, "relaxed_force_constant_N_per_m": 232, "ligand's_intrinsic_charge_e": -0.46}, {"ligand": "SH", "count": 1, "distances_Å": {"Zn–S": 2.155}, "bond_order": 0.49, "relaxed_force_constant_N_per_m": 213, "ligand's_intrinsic_charge_e": -0.64}], "angles_degrees": {"H–Zn–S": [179]}, "centre's_charge_e": {"intrinsic": 1.11, "Bader": 0.79}, "dipole_moment_D": 1.18, "highest_filled_level_eV": -7.35, "orbital_gap_eV": 6.53, "zero_point_energy_kJ_per_mol": 39.6, "entropy_at_298_K_J_per_mol_K": 268, "strongest_harmonic_infrared_bands_[cm⁻¹,km/mol]": [[404, 19], [428, 69], [456, 54], [643, 6], [1990, 130]], "atoms_Å": "Zn 0.000 0.000 0.000; H 1.349 -0.479 -0.492; S -1.904 0.711 0.715; H -2.566 -0.341 0.202"}}, {"species": "H2", "name": "hydrogen", "formula": "H2", "smiles": "[H][H]", "spin": "singlet"}], "run_times": ["search over shapes, conformers and spins, with the learned potential OrbMol-v2, 4 runs (2 to 4 atoms): 10 to 19 s each on 4 vCPUs (AMD EPYC, Intel Xeon).", "PBE0-D3(BJ) relaxations and vibrations, in the DFT code, 4 runs (2 to 4 atoms): 3 to 75 s each on 4 vCPUs (AMD EPYC).", "single points in four functionals, with PBE0's charges and bond orders, in the DFT code, 5 runs (2 to 6 atoms): 10 to 46 s each on 4 vCPUs (AMD EPYC).", "CCSD(T) in a triple-zeta basis, and MP2 in a quadruple-zeta one, in the DFT code, 4 runs (2 to 4 atoms): 3 to 15 s each on 4 vCPUs (AMD EPYC).", "search for the saddle point, with the learned potential OrbMol-v2 (6 atoms): 41 s on 4 vCPUs (Intel Xeon).", "PBE0-D3(BJ) saddle search and vibrations, in the DFT code (6 atoms): 115 s on 4 vCPUs (AMD EPYC).", "CCSD(T) in a triple-zeta basis, and MP2 in a quadruple-zeta one, in the DFT code (6 atoms): 16 s on 8 vCPUs (AMD EPYC)."]}